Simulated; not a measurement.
{"molecule": "SnMe3(OSiH3)", "what": "The cross section and rate for the ionisation of trimethyl(siloxo)tin by electrons, with its polarisability, in the gas", "formula": "C3H12OSiSn", "ligands": {"Me": "methyl", "OSiH3": "siloxo"}, "about": "Each species is calculated as one molecule in vacuum, in its lowest form found. Molecules are chosen to fill series, and some have never been made.", "series": ["The ions of SnMe3X, in the gas"], "method": {"structure": "The lowest form found of the neutral, a singlet, from starts that the learned potential OrbMol-v2 proposed. It was relaxed in ωB97X-D3(BJ), in PySCF.", "cross_section": "The binary-encounter-Bethe (BEB) model of Kim and Rudd (Phys. Rev. A 50, 3954), a formula with no fitted constant, on the binding and kinetic energies of Hartree–Fock orbitals from PySCF 2.15.1. Those are in def2-TZVP. The level with the largest share (86%) of the orbital that ωB97X-D3(BJ)'s ion lacks is moved to ωB97M-V's vertical ionisation energy, as is any that lies above that, and the others keep Hartree–Fock's energies, which are often too deep. The rates depend strongly on those levels, so they're rougher than the peak. It's the total over all the ions that a collision gives, but leaves out excitation followed by autoionisation. Orbitals of like energies are listed together. Atoms beyond Ne have that basis uncontracted, and SBKJC core potentials, after Huo and Kim (Chem. Phys. Lett. 319, 576). Ionisation from those cores is left out.", "on_G₀W₀'s_levels": "The same sum, on ωB97X-D3(BJ)'s orbitals in that basis, with their binding energies from PySCF's G₀W₀ (density-fitted, by analytic continuation), and with no level moved. Each estimates a band of the photoelectron spectrum, without spin–orbit coupling, though beyond about 20 eV a real band often breaks up into satellites. Levels that DFT puts deeper than 40 eV only keep DFT's energies, and are marked so. A level's make-up is Löwdin's, in the free atoms' orbitals.", "dipole_and_polarisability": "ωB97M-V without its VV10 term, in PySCF, with all electrons in x2c-TZVPPall and diffuse functions. The polarisability is the electronic part alone, from the dipole in small static fields."}, "checks_against_measurements": ["On 13 measured peak cross sections of main-group molecules (etchants, CO2 and halides of Si, Ga, Ge and Sn), BEB on Hartree–Fock's levels is off by a mean of 1.54 Å² (20.6%), and it misses the limits that were set beforehand (20% in values, 50% in their differences, and 85% of those with the right sign). Its mean signed error is -9.8%, and its largest is 3.71 Å². Its differences between related molecules are 38% off, and 10 of the 11 that are clearly not zero have the right sign. On those 13, BEB on G₀W₀'s levels is off by 22.7%, and misses the limits too. On 7 more (alcohols, oxides of nitrogen and C2H2), which are too few to judge, the two are off by 12.5% and 20.6%, or 16.1% and 19.5% with a rough value for SiMe4.", "The rates, and the cross sections away from the peak, aren't checked.", "On 240 measured photoelectron bands up to 20 eV, of 50 small closed-shell molecules with no metal (matched in order), G₀W₀ is off by a mean of 0.24 eV (1.6%) and at most 1.0 eV, which passes the limit of 3% that was set beforehand. On 58 measured first bands of closed shells, many with heavy atoms, G₀W₀ is off by a mean of 0.15 eV (1.3%) and at most 0.5 eV, which passes the limit of 3% that was set beforehand. Radicals' aren't checked.", "On 16 measured polarisabilities (of hydrides, halides, three metallocenes and OsO4), ωB97M-V is off by a mean of 0.31 Å³ (3.6%), which passes the limit of 6% that was set beforehand, as do its trends. It had no case like this one, so this counts as unchecked."], "vertical_ionisation_energy_eV": {"ωB97M-V": 9.78, "PBE0-D3(BJ)": 9.36, "r²SCAN-D4": 9.1, "B2GP-PLYP-D3(BJ)": 9.86, "CCSD(T)": 9.87}, "Hartree–Fock_orbitals_[binding_eV,kinetic_eV,electrons]": [[10.8, 31.0, 2, "moved to the ionisation energy"], [11.0, 28.9, 2], [11.9, 27.3, 4], [13.8, 30.7, 2], [14.4, 39.6, 4], [15.1, 25.9, 6], [15.4, 24.6, 6], [16.9, 24.6, 2], [19.3, 23.3, 2], [25.2, 32.6, 4], [25.8, 30.2, 2], [34.6, 70.8, 2], [305.3, 435.9, 6], [558.3, 794.4, 2]], "BEB_cross_section_Å²": {"10 eV": 0.0299, "12 eV": 0.453, "15 eV": 1.91, "20 eV": 6.07, "30 eV": 12.0, "50 eV": 16.7, "70 eV": 17.6, "100 eV": 17.0, "200 eV": 13.3, "500 eV": 7.69, "1000 eV": 4.63}, "its_peak": {"eV": 72, "Å²": 17.6}, "BEB_rate_coefficient_for_Maxwellian_electrons_m³_per_s": {"kT = 2 eV": {"value": 3.2e-16, "with_the_methods'_highest_and_lowest_ionisation_energies": [3.2e-16, 4e-16]}, "kT = 3 eV": {"value": 2.9e-15, "with_the_methods'_highest_and_lowest_ionisation_energies": [2.9e-15, 3.3e-15]}, "kT = 5 eV": {"value": 2.1e-14, "with_the_methods'_highest_and_lowest_ionisation_energies": [2.1e-14, 2.3e-14]}, "kT = 10 eV": {"value": 1.2e-13, "with_the_methods'_highest_and_lowest_ionisation_energies": [1.2e-13, 1.2e-13]}}, "on_G₀W₀'s_levels": {"G₀W₀_levels_[binding_eV,kinetic_eV,electrons,make-up]": [[10.2, 38.5, 2, "39% C 2p, 34% O 2p"], [10.4, 35.2, 2, "50% C 2p, 23% O 2p"], [11.2, 27.9, 4, "34% H 1s, 27% C 2p"], [12.9, 31.5, 4, "34% O 2p, 24% H 1s"], [13.1, 41.4, 2, "52% O 2p"], [14.2, 26.3, 6, "58% C 2p, 38% H 1s"], [14.5, 24.7, 6, "57% C 2p, 33% H 1s"], [15.7, 23.2, 2, "30% C 2p, 21% Sn 5s"], [17.7, 21.7, 2, "32% Si 3s, 28% H 1s"], [22.3, 33.6, 4, "52% C 2s, 39% H 1s"], [22.7, 30.4, 2, "50% C 2s, 36% H 1s"], [29.1, 70.8, 2, "76% O 2s"], [279.4, 435.5, 6, "99% C 1s", "DFT's"], [522.0, 793.9, 2, "100% O 1s", "DFT's"]], "BEB_cross_section_Å²": {"12 eV": 0.577, "15 eV": 2.55, "20 eV": 7.33, "30 eV": 13.8, "50 eV": 18.7, "70 eV": 19.5, "100 eV": 18.7, "200 eV": 14.5, "500 eV": 8.34, "1000 eV": 5.01}, "its_peak": {"eV": 70, "Å²": 19.5}, "BEB_rate_coefficient_for_Maxwellian_electrons_m³_per_s": {"kT = 2 eV": 3.9e-16, "kT = 3 eV": 3.6e-15, "kT = 5 eV": 2.5e-14, "kT = 10 eV": 1.4e-13}, "agreement": "Its first level, at 10.17 eV, is 4% above ωB97M-V's vertical ionisation energy without its spin–orbit shift. Its peak is 11% above that on Hartree–Fock's levels, and its rate at kT = 3 eV is 22% above theirs."}, "in_ωB97M-V": {"dipole_moment_D": 2.84, "mean_polarisability_Å³": 15.8}, "atoms_in_ωB97X-D3(BJ)_Å": "Sn 0.000 0.000 0.000; C -1.988 -0.237 -0.711; H -2.311 0.672 -1.238; H -2.683 -0.423 0.122; H -2.041 -1.086 -1.408; C 0.831 -1.740 0.878; H 1.901 -1.583 1.071; H 0.331 -1.980 1.828; H 0.719 -2.594 0.194; C 0.277 1.772 1.134; H -0.301 1.737 2.069; H -0.053 2.643 0.549; H 1.341 1.897 1.381; Si 0.702 1.099 -2.965; O 1.097 0.264 -1.630; H -0.132 0.290 -3.901; H 1.929 1.530 -3.686; H -0.093 2.320 -2.621", "run_times": ["ωB97X-D3(BJ) relaxations of a neutral species, with its vibrations, and its single points in four functionals and with spin–orbit coupling, and its ions at that structure, its Hartree–Fock orbitals and its dipole in small fields, in PySCF (18 atoms): 799 s on 8 vCPUs (Intel Xeon).", "ωB97X-D3(BJ) single points of a neutral and its cation, with the neutral's Hartree–Fock orbitals and G0W0 levels, in PySCF (18 atoms): 133 s on 8 vCPUs (AMD EPYC)."]}